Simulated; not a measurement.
{"formula": "MnSc2SnO6", "space_group": "R3", "property": "infrared spectrum", "method": {"name": "r²SCAN+U (U = 1.7 eV on Mn), from the harmonic vibrations at Γ and the Born charges, with those charges from Berry phases, and with the electronic permittivity in HSE06", "program": "dft", "known_error": "In our tests of r²SCAN on 200 measured infrared and Raman lines of 41 crystals, half of the frequencies were within 1.6% and nine in ten within 7%, soft ones worst, but no intensity was compared with a measurement; none of those tests was on a magnet."}, "notes": ["In our tests HSE06's electronic permittivity was 5% below the measured one in MnO, and 7 to 25% below PBEsol+U's in four oxides.", "By symmetry, the optical modes are 9A + 9E, seen in both Raman and infrared spectra.", "Only a few kinds of bond are examined in naming a mode's motion, so it may also stretch others.", "The magnetic order has less symmetry than the atoms, and the modes are averaged over its domains, so any splitting that it causes is left out.", "The lines are at their harmonic, transverse frequencies. Stability away from Γ wasn't calculated. Intensities are areas, averaged over directions and for a mole of the formula as it's written. A relative one has the largest as 100. Brackets give the direction of the field that is absorbed. Only the main shares of the kinetic energy are given.", "The values leave out spin–orbit coupling.", "The remaining notes are on the crystal's structure and ground state.", "In our tests on oxides of divalent Mn or Ni, the gap in r²SCAN with a U was mostly too narrow, by up to 1.8 eV.", "r²SCAN+U can choose the wrong magnetic order, or give one to a crystal that really has none."], "values": {"infrared_active_lines": 18, "strongest_line_cm-1": 423, "its_intensity_km_per_mol": 2810, "total_intensity_km_per_mol": 9314, "highest_polar_longitudinal_frequency_cm-1": 707, "lines": [{"frequency_cm-1": 150, "symmetry": "A (∥ c)", "relative_intensity": 3, "raman_active": true, "kinetic_energy": "Mn 64%, Sn 18%"}, {"frequency_cm-1": 198, "symmetry": "E (⊥ c)", "relative_intensity": 4, "raman_active": true, "kinetic_energy": "Mn 67%, Sn 19%"}, {"frequency_cm-1": 215, "symmetry": "A (∥ c)", "relative_intensity": 3, "raman_active": true, "kinetic_energy": "Sc 46%, Sn 26%, Mn 16%"}, {"frequency_cm-1": 238, "symmetry": "E (⊥ c)", "relative_intensity": 0, "raman_active": true, "kinetic_energy": "Sc 49%, Sn 24%, O 21%"}, {"frequency_cm-1": 268, "symmetry": "E (⊥ c)", "relative_intensity": 7, "raman_active": true, "kinetic_energy": "O 74%, Sc 20%"}, {"frequency_cm-1": 282, "symmetry": "A (∥ c)", "relative_intensity": 53, "raman_active": true, "kinetic_energy": "O 54%, Sc 46%", "motion": "stretches Sc–O"}, {"frequency_cm-1": 301, "symmetry": "E (⊥ c)", "relative_intensity": 37, "raman_active": true, "kinetic_energy": "Sc 48%, O 46%", "motion": "stretches Sc–O"}, {"frequency_cm-1": 330, "symmetry": "E (⊥ c)", "relative_intensity": 49, "raman_active": true, "kinetic_energy": "O 63%, Sc 24%"}, {"frequency_cm-1": 351, "symmetry": "A (∥ c)", "relative_intensity": 3, "raman_active": true, "kinetic_energy": "O 47%, Sc 35%"}, {"frequency_cm-1": 376, "symmetry": "A (∥ c)", "relative_intensity": 0, "raman_active": true, "kinetic_energy": "O 68%, Sc 27%"}, {"frequency_cm-1": 412, "symmetry": "E (⊥ c)", "relative_intensity": 4, "raman_active": true, "kinetic_energy": "O 85%"}, {"frequency_cm-1": 423, "symmetry": "E (⊥ c)", "relative_intensity": 100, "raman_active": true, "kinetic_energy": "O 85%", "motion": "stretches Sc–O"}, {"frequency_cm-1": 436, "symmetry": "A (∥ c)", "relative_intensity": 28, "raman_active": true, "kinetic_energy": "O 94%", "motion": "stretches Sc–O"}, {"frequency_cm-1": 494, "symmetry": "E (⊥ c)", "relative_intensity": 19, "raman_active": true, "kinetic_energy": "O 93%", "motion": "stretches Sc–O"}, {"frequency_cm-1": 500, "symmetry": "A (∥ c)", "relative_intensity": 12, "raman_active": true, "kinetic_energy": "O 95%", "motion": "stretches Sn–O"}, {"frequency_cm-1": 573, "symmetry": "E (⊥ c)", "relative_intensity": 7, "raman_active": true, "kinetic_energy": "O 96%", "motion": "stretches Sn–O and Sc–O"}, {"frequency_cm-1": 591, "symmetry": "A (∥ c)", "relative_intensity": 2, "raman_active": true, "kinetic_energy": "O 100%", "motion": "stretches Sn–O and Sc–O"}, {"frequency_cm-1": 644, "symmetry": "A (∥ c)", "relative_intensity": 0, "raman_active": true, "kinetic_energy": "O 99%", "motion": "stretches Sc–O"}]}, "structure": {"cell": {"a": 5.352, "c": 14.373}, "sites": [["Mn", "3a", 0, 0, 0], ["Sc", "3a", 0, 0, 0.2164], ["Sc", "3a", 0, 0, 0.7188], ["Sn", "3a", 0, 0, 0.5111], ["O", "9b", 0.0044, 0.3122, 0.1152], ["O", "9b", 0.0486, 0.6811, 0.2781]], "relaxed_in": "r²SCAN+U (U = 1.7 eV on Mn)", "starting_structure": "a calculated one from the Alexandria database"}, "ground_state": {"method": "r²SCAN+U", "program": "dft", "energy_above_hull_meV_per_atom": 35, "magnetic_order": "antiferromagnetic"}, "notes_on_the_results": {"notes": ["The Born charges, as means over directions and each element's atoms, are 2.41 for Mn, 3.92 for Sc, 4.03 for Sn and −2.38 for O. A line's dipole needn't follow from the mean Born charges, since their principal values run from −3.14 to −1.62 for O."]}, "run_times": {"this_property": ["r²SCAN+U finite-difference Γ-point phonons with their ground state (20 atoms, 64 k-points, spin-polarised): 44 min on 16 vCPUs (Intel Xeon).", "r²SCAN+U single point with Berry-phase polarisation, 61 runs (20 atoms, 120 k-points, spin-polarised): 18 to 89 s each on 16 vCPUs, summing to 48 min.", "HSE06 single point (20 atoms, 18 k-points, spin-polarised): 52 s on 16 vCPUs (Intel Xeon).", "HSE06 DFPT permittivity and Born charges with their ground state (20 atoms, 18 k-points, further k-points of its own for the field's response, spin-polarised): 10 min on 32 vCPUs (Intel Xeon).", "Together these used 30 vCPU-hours."]}}